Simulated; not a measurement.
{"formula": "C6H9NO7S", "space_group": "P-1", "property": "Bader charges", "method": {"name": "r²SCAN+rVV10, with Bader's analysis of the density", "program": "our DFT code", "known_error": "In our tests on over 100 crystals, our DFT code's and VASP's mean charges of an element differed by 0.01 e in the median, and by about 0.3 e at most, in perchlorates, where our DFT code's match a calculation with all the electrons."}, "notes": ["Sites are numbered by element in the order of the structure's list, and are given only where an element's atoms differ by 0.05 e or more.", "A Bader charge is not an oxidation state: in a salt it's usually smaller, and in an alloy it also counts how the atoms share the space.", "Our own script averages the atoms' charges, and gives any maximum of the density on a bond between two like atoms of a non-metal or metalloid to those atoms.", "The remaining notes are on the crystal's structure and ground state.", "In a crystal of molecules, the gap in r²SCAN+rVV10 was typically 35 to 45% narrower than by G₀W₀ in our tests."], "caution": "The crystal's structure or ground state is in some doubt; see the notes after the results.", "values": {"mean_charges_e": {"C": 0.03, "H": 0.42, "O": -1.1, "N": 0.38, "S": 3.4}, "charges_of_unlike_sites_e": {"C1": 0.05, "C2": -0.18, "C3": 0.04, "C4": 0.24, "C5": 0.02, "C6": -0.01, "H1": 0.12, "H2": 0.14, "H3": 0.67, "H4": 0.65, "H5": 0.65, "H6": 0.67, "H7": 0.1, "H8": 0.09, "H9": 0.67, "O1": -1.4, "O2": -1.41, "O3": -1.4, "O4": -1.24, "O5": -1.26, "O6": -0.48, "O7": -0.5}, "mean_basin_volumes_Å3": {"C": 10.9, "H": 3.6, "O": 17.3, "N": 7.0, "S": 5.2}}, "structure": {"cell": {"a": 7.646, "b": 7.763, "c": 9.204, "alpha": 89.65, "beta": 92.64, "gamma": 117.61}, "sites": [["C", "2i", 0.0353, 0.2738, 0.2093], ["C", "2i", 0.0213, 0.2585, 0.9073], ["C", "2i", 0.1502, 0.7836, 0.0228], ["C", "2i", 0.1392, 0.7768, 0.872], ["C", "2i", 0.2063, 0.32, 0.1366], ["C", "2i", 0.1998, 0.3106, 0.9856], ["H", "2i", 0.0366, 0.2772, 0.3265], ["H", "2i", 0.2889, 0.8258, 0.083], ["H", "2i", 0.2329, 0.1559, 0.5384], ["H", "2i", 0.2611, 0.5458, 0.5222], ["H", "2i", 0.2911, 0.698, 0.4004], ["H", "2i", 0.2952, 0.0639, 0.4066], ["H", "2i", 0.3433, 0.3593, 0.1987], ["H", "2i", 0.332, 0.3415, 0.9287], ["H", "2i", 0.4804, 0.2736, 0.5008], ["O", "2i", 0.1033, 0.1244, 0.6774], ["O", "2i", 0.1226, 0.4471, 0.6666], ["O", "2i", 0.1976, 0.8409, 0.3309], ["O", "2i", 0.3473, 0.6163, 0.4429], ["O", "2i", 0.3224, 0.1877, 0.4557], ["O", "2i", 0.3272, 0.8765, 0.6698], ["O", "2i", 0.4579, 0.8198, 0.8662], ["N", "2i", 0.3206, 0.8278, 0.7971], ["S", "2i", 0.0136, 0.2474, 0.7153]], "relaxed_in": "r²SCAN+rVV10", "starting_structure": "a measured one from the Crystallography Open Database"}, "ground_state": {"method": "r²SCAN+rVV10", "program": "our DFT code", "energy_above_hull_meV_per_atom": 294, "magnetic_order": "none"}, "notes_on_the_results": {"notes": ["The basins leave out 4% of the cell, where the density is under 0.001 electrons per bohr³.", "The remaining notes are on the crystal's structure and ground state.", "The crystal's relaxation moved far from the starting structure.", "Its volume ends 6% smaller than in the measured structure from which it began. The calculation leaves out thermal and zero-point expansion."]}, "run_times": {"this_property": ["Our DFT code, r²SCAN+rVV10 single point with Bader charges (48 atoms, 80 k-points): 31 s on 16 vCPUs (AMD EPYC)."]}}